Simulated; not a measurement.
{"material": "ZnO with Na on 16.7% of the cation sites and Ga on 16.7% of the cation sites, stress-free", "series": ["ZnO with 8 Na on cation sites and 8 X on cation sites, in a cell of 48 formula units, stress-free: the element X changes", "ZnO with n Na on cation sites and n Ga on cation sites, in a cell of 48 formula units, stress-free: the number n changes"], "method": "Plane-wave PAW DFT in our DFT code, with static nuclei, in a neutral periodic cell of 48 formula units, Zn32Na8Ga8O48. Structures were searched with the learned potential PET-MAD, which also proposed the steps, and relaxed on r²SCAN+rVV10's forces at the k-point (¼, ¼, ¼). Values in r²SCAN, PBEsol and LDA are each relaxed again in that functional, on its own lattice, and HSE06's are single points on the r²SCAN+rVV10 structures. Energies, gaps and charges are taken on four k-points that include Γ, after a search for lower electronic states, which also tries spin in the main method, and in the others if the gap is narrow. A gap is between the last filled and the first empty level there, a defect's included. The smooth cutoff is centred at 570 eV, or 510 eV in HSE06. The cell's size and c/a are free, and it keeps its hexagonal or cubic shape. The cations are in one fixed quasi-random arrangement. Coordinations are Hoppe's effective ones, with their weighted bond lengths. The layered structure is the wurtzite's own cell, relaxed with each column's mean buckling held at zero, so it needn't be a minimum. Rock salt and zinc blende have a quasi-random arrangement of their own. Two cells' levels are lined up by the mean electrostatic potential at their O atoms. There is no vibrational, surface or interface energy.", "known_errors": ["The checks against measurements give mean differences, for r²SCAN+rVV10 unless another method is named. Our marks were set beforehand. A value's is in brackets, and changes between compositions or stresses have to be within 50% of their size, with 80% going the right way.", "The lattice constant a, against AlScN and GaScN films: 0.8% off on 13 values (mark 1%); the changes are 31% off; 9 of 9 go the right way. This met our marks.", "The ratio c/a, against AlScN, AlBN, GaScN and ZnMgO films: 0.9% off on 20 values (mark 1.5%); the changes are 33% off; 12 of 12 go the right way. This met our marks.", "The HSE06 gap, against AlScN, AlBN, AlYN and ZnMgO films: 12% off on 13 values (mark 10%); the changes are 39% off; 7 of 8 go the right way. This missed our marks.", "The dopant's share past which rock salt is lower than wurtzite, against where it first appears in films: 33% off on 4 values (mark 25%). This missed our marks. It's 49% against 35 to 40% in AlScN, 37% against 58% in ZnMgO, and 19% against 30% in AlCrN.", "Other dopants weren't checked, nor the effects of vacancies or strain.", "VASP's r²SCAN+rVV10 differs by 1% on 7 energies (of 339 meV per formula unit on average).", "In undoped crystals, on 33 energies (of 350 meV per formula unit on average), the differences from the RPA are 3% for r²SCAN+rVV10, 5% for r²SCAN, 9% for PBEsol, 6% for LDA and 4% for HSE06.", "A doped cell's stress-free phases are searched twice, the second time harder. So a lower form may remain.", "Another quasi-random arrangement of the dopants changed 36 energies between phases by 5% on average, and 27 meV per formula unit at most."], "energy_over_the_wurtzite_phase_meV_per_formula_unit": {"layered hexagonal (held flat)": {"r²SCAN+rVV10": 59.6, "r²SCAN": 73.0, "PBEsol": 75.5, "LDA": 66.6, "HSE06": 89.8, "methods_agree_on_the_sign": "yes"}, "rock salt": {"r²SCAN+rVV10": 10.3, "r²SCAN": 64.6, "PBEsol": 77.6, "LDA": 48.3, "HSE06": 126.6, "methods_agree_on_the_sign": "yes"}, "zinc blende": {"r²SCAN+rVV10": 2.9, "r²SCAN": 3.3, "PBEsol": 0.8, "LDA": -0.8, "HSE06": 5.3, "methods_agree_on_the_sign": "too close to tell"}}, "lowest_of_these": {"r²SCAN+rVV10": "wurtzite", "r²SCAN": "wurtzite", "PBEsol": "wurtzite or zinc blende (within 2 meV)", "LDA": "zinc blende or wurtzite (within 2 meV)", "HSE06": "wurtzite"}, "changes": {"from": "ZnO, stress-free", "the layered hexagonal (held flat) phase's energy over the wurtzite phase's, in meV per formula unit": {"r²SCAN+rVV10": -48.0, "r²SCAN": -45.8, "PBEsol": -46.2, "LDA": -57.8, "HSE06": -41.4, "methods_agree_on_the_sign": "yes"}, "the rock salt phase's energy over the wurtzite phase's, in meV per formula unit": {"r²SCAN+rVV10": -141.4, "r²SCAN": -141.3, "PBEsol": -146.6, "LDA": -168.4, "HSE06": -136.8, "methods_agree_on_the_sign": "yes"}, "the zinc blende phase's energy over the wurtzite phase's, in meV per formula unit": {"r²SCAN+rVV10": -14.5, "r²SCAN": -14.7, "PBEsol": -13.2, "LDA": -14.0, "HSE06": -17.6, "methods_agree_on_the_sign": "yes"}, "the wurtzite phase's gap, in eV": {"r²SCAN+rVV10": -0.52, "r²SCAN": -0.54, "PBEsol": -0.45, "LDA": -0.49, "HSE06": -0.73, "methods_agree_on_the_sign": "yes"}, "the wurtzite phase's last filled and first empty levels, in eV": {"HSE06": [0.65, -0.08]}}, "phases": {"wurtzite": {"search": "PET-MAD relaxed 51 starts, of which 51 kept this phase, and r²SCAN+rVV10 refined 2.", "r²SCAN+rVV10": {"a_A": 3.274, "c_A": 5.221, "c_over_a": 1.595, "mean_u": 0.382, "least_and_most_buckling_of_a_column_A": [0.38, 0.73], "volume_per_cation_site_A3": 24.23, "by_element": {"Zn": {"coordination": 3.8, "bond_A": 1.961, "bader_charge_e": 1.28}, "Na": {"coordination": 3.9, "bond_A": 2.192, "bader_charge_e": 0.86}, "Ga": {"coordination": 3.9, "bond_A": 1.862, "bader_charge_e": 1.9}, "O": {"coordination": 3.6, "bond_A": 1.952, "bader_charge_e": -1.31}}}, "r²SCAN": {"a_A": 3.285, "c_A": 5.242}, "PBEsol": {"a_A": 3.281, "c_A": 5.25}, "LDA": {"a_A": 3.237, "c_A": 5.181}, "gap_eV": {"r²SCAN+rVV10": 0.69, "r²SCAN": 0.72, "PBEsol": 0.27, "LDA": 0.32, "HSE06": 1.84}}, "layered hexagonal (held flat)": {"r²SCAN+rVV10": {"a_A": 3.472, "c_A": 4.384, "c_over_a": 1.263, "mean_u": 0.5, "least_and_most_buckling_of_a_column_A": [0.0, 0.0], "volume_per_cation_site_A3": 22.88, "by_element": {"Zn": {"coordination": 4.3, "bond_A": 2.023, "bader_charge_e": 1.3}, "Na": {"coordination": 4.9, "bond_A": 2.215, "bader_charge_e": 0.85}, "Ga": {"coordination": 4.5, "bond_A": 1.923, "bader_charge_e": 1.93}, "O": {"coordination": 4.2, "bond_A": 2.018, "bader_charge_e": -1.33}}}, "r²SCAN": {"a_A": 3.482, "c_A": 4.401}, "PBEsol": {"a_A": 3.479, "c_A": 4.412}, "LDA": {"a_A": 3.435, "c_A": 4.35}, "gap_eV": {"r²SCAN+rVV10": 1.04, "r²SCAN": 1.09, "PBEsol": 0.59, "LDA": 0.66, "HSE06": 2.23}, "last_filled_and_first_empty_levels'_shifts_from_the_wurtzite_phase_eV": {"HSE06": [-0.29, 0.1]}}, "rock salt": {"search": "PET-MAD relaxed 51 starts, of which 51 kept this phase, and r²SCAN+rVV10 refined 2.", "r²SCAN+rVV10": {"a_A": 4.273, "volume_per_cation_site_A3": 19.51, "by_element": {"Zn": {"coordination": 5.7, "bond_A": 2.125, "bader_charge_e": 1.32}, "Ga": {"coordination": 5.8, "bond_A": 2.013, "bader_charge_e": 1.95}, "Na": {"coordination": 5.9, "bond_A": 2.247, "bader_charge_e": 0.85}, "O": {"coordination": 5.6, "bond_A": 2.113, "bader_charge_e": -1.35}}}, "r²SCAN": {"a_A": 4.288}, "PBEsol": {"a_A": 4.291}, "LDA": {"a_A": 4.235}, "gap_eV": {"r²SCAN+rVV10": 1.78, "r²SCAN": 1.78, "PBEsol": 1.11, "LDA": 1.32, "HSE06": 2.94}, "last_filled_and_first_empty_levels'_shifts_from_the_wurtzite_phase_eV": {"HSE06": [-0.68, 0.43]}}, "zinc blende": {"search": "PET-MAD relaxed 51 starts, of which 51 kept this phase, and r²SCAN+rVV10 refined 2.", "r²SCAN+rVV10": {"a_A": 4.592, "volume_per_cation_site_A3": 24.2, "by_element": {"Zn": {"coordination": 3.8, "bond_A": 1.962, "bader_charge_e": 1.27}, "Ga": {"coordination": 3.9, "bond_A": 1.864, "bader_charge_e": 1.9}, "Na": {"coordination": 4.0, "bond_A": 2.186, "bader_charge_e": 0.85}, "O": {"coordination": 3.6, "bond_A": 1.954, "bader_charge_e": -1.31}}}, "r²SCAN": {"a_A": 4.607}, "PBEsol": {"a_A": 4.606}, "LDA": {"a_A": 4.545}, "gap_eV": {"r²SCAN+rVV10": 1.06, "r²SCAN": 1.1, "PBEsol": 0.61, "LDA": 0.68, "HSE06": 2.28}, "last_filled_and_first_empty_levels'_shifts_from_the_wurtzite_phase_eV": {"HSE06": [-0.43, 0.01]}}}, "r²SCAN+rVV10_structure_of_the_wurtzite_phase": {"cell_A": [[9.822, 0.0, 0.0], [0.0, 11.341, 0.0], [0.0, 0.0, 10.442]], "fractional_positions": {"Zn": "0.9967 0.9990 0.9983; 0.1710 0.2450 0.9980; 0.0019 0.1601 0.2490; 0.9997 0.9993 0.4987; 0.1674 0.2520 0.5015; 0.0032 0.1632 0.7482; 0.1683 0.4162 0.7460; 0.9918 0.6676 0.2535; 0.1663 0.9232 0.2471; 0.9988 0.4974 0.5122; 0.9956 0.6667 0.7497; 0.1635 0.9149 0.7488; 0.3305 0.1618 0.2455; 0.4961 0.4138 0.2527; 0.4989 0.2491 0.5020; 0.3305 0.4976 0.0080; 0.5040 0.7429 0.9942; 0.5053 0.9242 0.2445; 0.5148 0.7593 0.5048; 0.5028 0.9121 0.7529; 0.8398 0.2453 0.9956; 0.6688 0.1649 0.2508; 0.6653 0.0030 0.4996; 0.8355 0.2434 0.5044; 0.6642 0.1687 0.7451; 0.8351 0.4103 0.7476; 0.6713 0.4943 0.0000; 0.8284 0.9186 0.2543; 0.6651 0.4968 0.5078; 0.8303 0.7540 0.5061; 0.6739 0.6666 0.7540; 0.8332 0.9234 0.7473", "Na": "0.1634 0.4083 0.2471; 0.3294 0.0004 0.9831; 0.3344 0.0019 0.4938; 0.3382 0.1650 0.7408; 0.5031 0.4280 0.7576; 0.3363 0.6822 0.7568; 0.6610 0.0094 0.9896; 0.8282 0.7581 0.9933", "Ga": "0.0009 0.4975 0.9985; 0.1671 0.7444 0.0035; 0.1555 0.7489 0.5000; 0.5019 0.2575 0.0036; 0.3346 0.6653 0.2502; 0.3260 0.4983 0.5055; 0.8337 0.4155 0.2520; 0.6679 0.6646 0.2559", "O": "0.9962 0.9938 0.1904; 0.1626 0.2300 0.1819; 0.0006 0.1659 0.4371; 0.1673 0.4264 0.4527; 0.0036 0.0016 0.6843; 0.1498 0.2589 0.6857; 0.0043 0.1680 0.9400; 0.1591 0.4211 0.9499; 0.9754 0.5046 0.1792; 0.1710 0.7383 0.1902; 0.0016 0.6635 0.4414; 0.1478 0.8957 0.4305; 0.9984 0.5013 0.6989; 0.1468 0.7515 0.6732; 0.0199 0.6524 0.9459; 0.1467 0.8911 0.9418; 0.3341 0.9939 0.2023; 0.5059 0.2531 0.1872; 0.3334 0.1920 0.4279; 0.4894 0.4349 0.4406; 0.3318 0.9767 0.7027; 0.5199 0.2562 0.6777; 0.3468 0.1913 0.9509; 0.4990 0.4182 0.9742; 0.3438 0.5123 0.1993; 0.5022 0.7341 0.2041; 0.3155 0.6639 0.4337; 0.5199 0.9078 0.4276; 0.3182 0.5054 0.6772; 0.5241 0.7499 0.6814; 0.3239 0.6642 0.9710; 0.5014 0.8943 0.9361; 0.6712 0.0040 0.1991; 0.8347 0.2623 0.1913; 0.6701 0.1719 0.4366; 0.8368 0.4167 0.4299; 0.6670 0.0038 0.6873; 0.8380 0.2484 0.6910; 0.6623 0.2000 0.9380; 0.8454 0.4199 0.9456; 0.6759 0.5021 0.2035; 0.8217 0.7450 0.2086; 0.6714 0.6603 0.4331; 0.8340 0.9155 0.4435; 0.6926 0.5080 0.6854; 0.8375 0.7529 0.6920; 0.6552 0.6489 0.9404; 0.8439 0.9324 0.9258"}}, "run_times": ["one phase's search with PET-MAD, and its r²SCAN+rVV10 relaxations in our DFT code, 6 runs (96 atoms): 87 to 300 s each on 8 vCPUs (AMD EPYC 9755, Intel Xeon).", "one route's r²SCAN+rVV10 relaxations and elastic bands in our DFT code, with starts and steps from PET-MAD (96 atoms): 566 s on 8 vCPUs (AMD EPYC 9755).", "r²SCAN+rVV10 single points in our DFT code, with a search for lower electronic states and Bader charges (96 atoms): 660 s on 8 vCPUs (AMD EPYC 9755).", "the phases, bands and saddle relaxed again in r²SCAN, in our DFT code, with steps from PET-MAD (96 atoms): 481 s on 8 vCPUs (AMD EPYC 9755).", "r²SCAN single points in our DFT code, with a search for lower electronic states (96 atoms): 155 s on 8 vCPUs (AMD EPYC 9755).", "the phases, bands and saddle relaxed again in PBEsol, in our DFT code, with steps from PET-MAD (96 atoms): 565 s on 8 vCPUs (AMD EPYC 9755).", "PBEsol single points in our DFT code, with a search for lower electronic states (96 atoms): 840 s on 8 vCPUs (AMD EPYC 9755).", "the phases, bands and saddle relaxed again in LDA, in our DFT code, with steps from PET-MAD (96 atoms): 406 s on 8 vCPUs (AMD EPYC 9755).", "LDA single points in our DFT code, with a search for lower electronic states (96 atoms): 554 s on 8 vCPUs (AMD EPYC 9755).", "HSE06 single points in our DFT code, with a search for lower electronic states (96 atoms): 78 s on one H100."]}